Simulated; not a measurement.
{"material": "amorphous SiO₂/largely crystalline HfO₂ with an oxide layer of 75% Ga and 25% Tl", "family": "dipole layers between amorphous silica and largely crystalline hafnia", "design": {"dopant": "Tl", "codopant": "Ga", "share": 75}, "added_cations_1e14_per_cm2": {"Ga": 5.44, "Tl": 1.81}, "method": "Learned potentials made this structure. NEP89 quenched the two films, and PET-MAD relaxed them, and then, with every mass set to 25 u, melted the middle of the stack at 5000 K, held it at 3200 K for 4.5 ps, cooled it to 1400 K in 9 ps and then to 100 K, and relaxed it. r²SCAN at 500 eV (PAW, Γ point, dipole correction) then relaxed it for up to 12 steps, towards 0.12 eV/Å. Atoms tagged 0 stayed where the potentials put them, and those tagged 2 moved as one body. The undoped stacks' and crystalline oxides' values were calculated beforehand in the DFT code, with the same PAW files. A threshold shift is the vacuum step of a blank, which is the same stack with a layer of HfO₂, less this stack's.", "check_against_measurements": "This method missed its check: for six elements, differences between mean shifts were 0.32 V off, where 0.25 was allowed and predicting no change gives 0.44. That supports a large change's direction, and not its size. The other quantities are unchecked. No measured shift was compared for Ga. No measured shift was compared for Tl.", "limits": "There is no silicon channel, gate metal or fixed charge, and the layer was put at the interface by hand. The potentials have no explicit long-range electrostatics. PET-MAD's energies favour large dipoles more than r²SCAN's do, so it probably exaggerates differences between layers. The slab's free faces can set its gap. The melt's height is fixed by an assumed volume for each oxide, which the added thickness mostly repeats.", "note": "This is one small glass. Its step scatters from glass to glass by 0.6 to 1.2 V, depending on the layer, so only the mean of many is a prediction. A state's shares are as the DFT code divides it among the atoms, and another division would give other shares.", "zero_of_the_shifts": "The blank only adds HfO₂ to HfO₂, which should shift nothing, yet its vacuum step lies 0.26 ± 0.05 V from that of the stack with no layer, for an unknown cause. So the zero of these shifts is unsure by about that much, and those from the blank were mostly more negative than the measured ones.", "threshold_shift_of_all_cells_V": {"mean": -0.435, "standard_error": 0.077, "cells": 125, "mean_from_the_stack_with_no_layer": -0.174}, "r2SCAN": {"vacuum_step_hafnia_less_silica_eV": -0.91, "slab_gap_eV": 3.683, "highest_filled_state_shares": {"Si": 0.0, "O": 0.96, "Hf": 0.04, "Ga": 0.0, "Tl": 0.0}, "lowest_empty_state_shares": {"Si": 0.01, "O": 0.54, "Hf": 0.17, "Ga": 0.24, "Tl": 0.04}, "threshold_shift_V": -0.873, "largest_force_left_eV_per_angstrom": 0.06, "dopants": {"Ga": {"effective_coordination_number": 3.91, "oxygen_bond_angstrom": 1.847, "share_of_its_oxygens_on_Si": 0.32, "share_of_its_oxygens_on_Hf": 0.79}, "Tl": {"effective_coordination_number": 4.89, "oxygen_bond_angstrom": 2.827, "share_of_its_oxygens_on_Si": 0.33, "share_of_its_oxygens_on_Hf": 0.67}}, "Si_O_Si_bridges": 44, "oxygens_on_one_Si": 8, "O_O_bonds": 0}, "structure_from_the_learned_potentials": {"cell_angstrom": [10.5, 10.5, 29.0], "elements": "Si Si Si O O Si O Si O O O O O Si O Si O Si O O O Si O O Si O O O O O Si Si Si O Si Si O Si O O O O Si O Si O O O O O Si Si O O O Si Si O O O Si O O Si O O O O O O O O O O Hf O Hf Hf Hf O O Hf O O O O O O Hf Hf O Hf Hf O O Hf Hf O O Hf Hf Hf O O O Hf O Hf O Hf Hf O O O O O Hf O O Hf O O O O O O O O O O Hf O O O O O Hf O O Hf O O O Hf Ga Tl Ga O Ga O O O Ga O O O Ga Tl O O Ga O", "tags": "011111111000010101011101111100100011001111100111110000000001000010010111211122221121122112212122121221212111221211121122111121211211222121222221111111111111111111", "positions_angstrom": [[6.223, 4.49, 6.631], [6.429, 4.292, 9.742], [8.634, 2.454, 10.661], [5.315, 2.958, 15.604], [8.548, 6.106, 12.316], [1.604, 5.647, 10.586], [1.106, 4.939, 9.237], [9.951, 6.847, 12.069], [0.442, 5.619, 11.71], [4.187, 0.811, 5.98], [7.568, 8.087, 6.082], [6.368, 3.982, 8.159], [7.666, 4.291, 5.883], [5.073, 7.679, 12.511], [9.73, 7.758, 7.563], [4.267, 1.251, 11.996], [4.166, 2.169, 8.174], [8.817, 0.903, 13.465], [9.373, 4.705, 7.817], [9.002, 1.804, 12.102], [3.348, 2.564, 11.833], [2.613, 9.314, 12.885], [4.89, 8.663, 6.435], [2.072, 9.477, 14.416], [7.196, 9.455, 11.892], [7.076, 5.763, 9.881], [7.515, 8.146, 10.987], [7.033, 0.128, 10.822], [3.679, 10.112, 8.274], [10.27, 10.38, 7.291], [7.534, 0.216, 9.286], [9.988, 9.17, 8.304], [6.169, 7.696, 6.891], [6.127, 0.39, 8.456], [6.542, 7.262, 10.025], [4.01, 4.035, 11.664], [9.416, 6.224, 5.534], [9.2, 7.764, 6.028], [9.842, 3.431, 10.245], [2.792, 4.985, 11.38], [3.519, 7.968, 12.828], [10.145, 7.883, 10.806], [1.14, 8.413, 10.395], [8.571, 9.499, 8.982], [10.389, 3.931, 8.83], [5.183, 7.195, 10.953], [8.496, 1.514, 9.335], [7.275, 3.304, 10.698], [2.111, 7.146, 10.248], [10.183, 0.648, 14.259], [9.216, 4.729, 6.187], [3.746, 9.859, 6.654], [6.428, 7.874, 8.514], [5.076, 3.48, 6.025], [2.205, 9.547, 6.113], [0.645, 10.102, 5.957], [0.906, 2.618, 6.288], [0.977, 9.071, 8.925], [0.717, 1.18, 5.486], [4.958, 4.159, 10.373], [3.995, 2.358, 6.554], [5.842, 6.102, 6.593], [2.51, 2.918, 6.162], [4.596, 0.791, 8.937], [4.44, 0.69, 10.506], [0.59, 2.769, 7.908], [10.373, 3.712, 5.611], [1.663, 9.394, 11.583], [10.183, 8.895, 5.262], [5.823, 9.113, 12.668], [5.622, 1.606, 12.758], [4.642, 4.431, 13.079], [9.61, 4.688, 21.916], [2.391, 9.548, 16.932], [8.002, 3.226, 16.198], [4.467, 5.906, 20.049], [0.861, 0.553, 22.208], [6.11, 8.461, 23.305], [2.606, 3.214, 23.308], [6.11, 9.935, 21.916], [5.156, 0.111, 15.485], [7.852, 7.195, 17.111], [6.109, 1.962, 21.723], [9.805, 3.112, 19.103], [7.725, 5.21, 20.187], [4.358, 1.918, 23.681], [0.86, 1.923, 23.681], [7.264, 1.691, 17.176], [6.146, 5.229, 18.881], [9.609, 3.216, 23.308], [2.611, 9.938, 21.922], [9.483, 4.998, 19.35], [6.106, 3.213, 23.307], [10.477, 7.672, 13.344], [0.86, 7.171, 23.681], [9.613, 8.465, 23.31], [5.806, 8.658, 20.007], [2.61, 1.965, 21.722], [8.249, 9.937, 13.008], [4.359, 0.551, 22.207], [4.357, 5.799, 22.201], [0.497, 10.118, 15.805], [6.113, 7.211, 21.719], [7.788, 4.639, 17.688], [7.855, 1.918, 23.679], [3.102, 10.353, 18.691], [9.436, 6.695, 18.232], [6.346, 0.016, 17.477], [7.86, 7.168, 23.674], [0.859, 5.804, 22.205], [5.044, 5.026, 14.877], [0.856, 4.365, 23.734], [2.08, 3.572, 18.036], [10.2, 0.486, 17.304], [5.832, 6.682, 13.592], [4.358, 4.359, 23.729], [0.472, 2.199, 17.898], [0.911, 5.508, 19.986], [9.616, 1.967, 21.724], [2.61, 8.463, 23.308], [6.989, 10.02, 19.332], [7.338, 9.01, 16.703], [9.921, 3.085, 16.288], [4.764, 8.821, 18.067], [7.858, 4.36, 23.73], [4.283, 9.962, 20.241], [9.612, 9.938, 21.921], [5.835, 6.122, 16.854], [0.712, 5.663, 15.461], [6.109, 4.685, 21.916], [2.778, 5.021, 19.307], [1.613, 0.981, 19.165], [4.361, 7.166, 23.674], [2.608, 7.214, 21.721], [9.62, 7.217, 21.722], [4.439, 1.075, 17.903], [7.858, 5.8, 22.203], [2.842, 6.401, 17.847], [2.606, 4.687, 21.919], [7.859, 0.549, 22.208], [4.362, 9.608, 23.732], [7.858, 9.61, 23.733], [0.862, 9.613, 23.738], [3.732, 2.801, 16.963], [5.911, 1.535, 14.522], [0.941, 3.399, 13.981], [10.227, 7.094, 15.022], [3.268, 4.352, 15.679], [3.331, 10.436, 15.54], [7.079, 4.481, 14.707], [2.368, 1.512, 16.003], [4.59, 3.977, 18.417], [4.4, 7.342, 17.083], [3.483, 0.181, 12.903], [3.782, 6.877, 15.41], [6.706, 7.2, 18.903], [2.332, 5.901, 16.074], [0.249, 8.452, 19.225], [8.424, 6.668, 15.239], [7.78, 1.676, 14.501], [7.58, 5.98, 13.774], [10.167, 8.441, 16.218]]}, "structure_after_r2SCAN": {"cell_angstrom": [10.5, 10.5, 29.0], "elements": "Si Si Si O O Si O Si O O O O O Si O Si O Si O O O Si O O Si O O O O O Si Si Si O Si Si O Si O O O O Si O Si O O O O O Si Si O O O Si Si O O O Si O O Si O O O O O O O O O O Hf O Hf Hf Hf O O Hf O O O O O O Hf Hf O Hf Hf O O Hf Hf O O Hf Hf Hf O O O Hf O Hf O Hf Hf O O O O O Hf O O Hf O O O O O O O O O O Hf O O O O O Hf O O Hf O O O Hf Ga Tl Ga O Ga O O O Ga O O O Ga Tl O O Ga O", "tags": "011111111000010101011101111100100011001111100111110000000001000010010111211122221121122112212122121221212111221211121122111121211211222121222221111111111111111111", "positions_angstrom": [[6.223, 4.49, 6.631], [6.396, 4.298, 9.743], [8.613, 2.462, 10.659], [5.214, 2.991, 15.634], [8.492, 6.101, 12.336], [1.565, 5.661, 10.598], [1.096, 4.943, 9.24], [9.891, 6.852, 12.078], [0.391, 5.634, 11.708], [4.187, 0.811, 5.98], [7.568, 8.087, 6.082], [6.368, 3.982, 8.159], [7.666, 4.291, 5.883], [4.988, 7.712, 12.482], [9.73, 7.758, 7.563], [4.208, 1.27, 11.979], [4.166, 2.169, 8.174], [8.722, 0.928, 13.475], [9.373, 4.705, 7.817], [8.948, 1.821, 12.112], [3.285, 2.575, 11.78], [2.533, 9.349, 12.871], [4.89, 8.663, 6.435], [1.975, 9.512, 14.389], [7.131, 9.471, 11.894], [7.029, 5.77, 9.902], [7.468, 8.154, 11.005], [7.016, 0.138, 10.815], [3.679, 10.112, 8.274], [10.27, 10.38, 7.291], [7.533, 0.217, 9.284], [9.988, 9.17, 8.304], [6.169, 7.696, 6.891], [6.127, 0.39, 8.456], [6.503, 7.273, 10.029], [3.962, 4.043, 11.656], [9.416, 6.224, 5.534], [9.2, 7.764, 6.028], [9.828, 3.429, 10.24], [2.765, 5.024, 11.388], [3.436, 8.004, 12.796], [10.099, 7.887, 10.811], [1.092, 8.42, 10.402], [8.571, 9.499, 8.982], [10.389, 3.931, 8.83], [5.122, 7.232, 10.924], [8.491, 1.515, 9.338], [7.25, 3.306, 10.682], [2.066, 7.16, 10.261], [10.088, 0.669, 14.264], [9.216, 4.729, 6.187], [3.746, 9.859, 6.654], [6.428, 7.874, 8.514], [5.076, 3.48, 6.025], [2.205, 9.547, 6.113], [0.645, 10.102, 5.957], [0.906, 2.618, 6.288], [0.977, 9.071, 8.925], [0.717, 1.18, 5.486], [4.925, 4.16, 10.372], [3.995, 2.358, 6.554], [5.842, 6.102, 6.593], [2.51, 2.918, 6.162], [4.596, 0.791, 8.937], [4.428, 0.691, 10.503], [0.59, 2.769, 7.908], [10.373, 3.712, 5.611], [1.584, 9.43, 11.572], [10.183, 8.895, 5.262], [5.74, 9.144, 12.64], [5.547, 1.632, 12.762], [4.575, 4.415, 13.083], [9.35, 4.701, 21.922], [2.269, 9.569, 16.894], [7.843, 3.26, 16.211], [4.228, 5.929, 20.043], [0.601, 0.566, 22.215], [5.85, 8.474, 23.312], [2.346, 3.228, 23.314], [5.85, 9.948, 21.923], [5.038, 0.149, 15.484], [7.654, 7.181, 17.136], [5.85, 1.976, 21.729], [9.606, 3.128, 19.051], [7.489, 5.202, 20.2], [4.098, 1.931, 23.687], [0.6, 1.936, 23.687], [7.14, 1.706, 17.184], [5.933, 5.24, 18.909], [9.35, 3.23, 23.314], [2.351, 9.951, 21.928], [9.257, 4.996, 19.384], [5.847, 3.226, 23.314], [10.387, 7.681, 13.363], [0.6, 7.184, 23.688], [9.353, 8.478, 23.316], [5.584, 8.678, 20.01], [2.35, 1.978, 21.729], [8.158, 9.958, 13.029], [4.1, 0.564, 22.214], [4.098, 5.812, 22.208], [0.387, 10.104, 15.803], [5.853, 7.224, 21.725], [7.602, 4.679, 17.698], [7.596, 1.931, 23.685], [2.933, 10.379, 18.663], [9.224, 6.716, 18.29], [6.198, 0.05, 17.489], [7.601, 7.181, 23.681], [0.599, 5.817, 22.211], [4.93, 5.06, 14.878], [0.596, 4.378, 23.741], [1.896, 3.623, 17.962], [10.097, 0.498, 17.28], [5.724, 6.708, 13.568], [4.098, 4.372, 23.735], [0.307, 2.241, 17.86], [0.693, 5.528, 19.979], [9.356, 1.98, 21.731], [2.351, 8.476, 23.314], [6.76, 10.059, 19.367], [7.165, 9.006, 16.755], [9.757, 3.106, 16.244], [4.58, 8.833, 18.074], [7.598, 4.374, 23.737], [4.036, 9.956, 20.246], [9.352, 9.951, 21.927], [5.637, 6.127, 16.858], [0.55, 5.646, 15.449], [5.849, 4.698, 21.922], [2.562, 5.043, 19.283], [1.498, 1.069, 19.109], [4.101, 7.179, 23.681], [2.349, 7.228, 21.727], [9.36, 7.23, 21.728], [4.296, 1.094, 17.895], [7.599, 5.813, 22.21], [2.652, 6.42, 17.813], [2.347, 4.7, 21.926], [7.6, 0.562, 22.214], [4.102, 9.621, 23.739], [7.598, 9.623, 23.74], [0.602, 9.626, 23.744], [3.592, 2.824, 16.963], [5.804, 1.575, 14.532], [0.849, 3.324, 14.018], [10.075, 7.093, 15.035], [3.15, 4.364, 15.653], [3.212, 10.472, 15.513], [6.961, 4.516, 14.711], [2.256, 1.547, 15.966], [4.382, 3.973, 18.459], [4.209, 7.373, 17.063], [3.407, 0.212, 12.882], [3.63, 6.891, 15.378], [6.493, 7.207, 18.918], [2.182, 5.897, 16.03], [0.203, 8.331, 19.211], [8.264, 6.725, 15.245], [7.676, 1.705, 14.496], [7.473, 6.003, 13.765], [10.078, 8.428, 16.244]]}, "run_times": ["melt and quench of 2 cells with the learned potential PET-MAD, 64 runs (162 atoms): 3,101 to 7,456 s each on 4 vCPUs (AMD EPYC, Intel Xeon).", "r²SCAN relaxation, 126 runs (162 atoms): 112 to 1,014 s each on 16 vCPUs (AMD EPYC, Intel Xeon).", "HSE06 single point, 4 runs (162 atoms): 435 to 557 s each on 16 vCPUs (AMD EPYC)."]}